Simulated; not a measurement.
{"formula": "CsRb2Np3O12", "space_group": "R-3m", "property": "spin–orbit splittings at the band edges", "method": {"name": "r²SCAN with spin–orbit coupling", "program": "dft", "known_error": "In our tests on 11 semiconductors with no atom heavier than tellurium, r²SCAN's split-off energies were typically 5% under the measured ones (in Carrier and Wei, arXiv:cond-mat/0403409), while its gaps are usually too narrow, and its spin splittings have had only one test against measurement (Sakano et al., arXiv:1205.3005)."}, "notes": ["The bands, and so the gap, were made self-consistent with spin–orbit coupling, with no atom moved.", "The crystal has an inversion, which with time reversal keeps every level twofold, so no band's spins are split.", "Coordinates of k are in the reciprocal axes of the conventional cell.", "The remaining notes are on the crystal's structure and ground state.", "Where empty 5f levels set the gap, that in r²SCAN can be far narrower than a hybrid functional's, and we haven't tested it against measurement.", "With spin–orbit coupling a gap in r²SCAN is usually too narrow, so it needn't be nearer the real one than the gap without."], "structure": {"cell": {"a": 7.967, "c": 18.624}, "sites": [["Cs", "3a", 0, 0, 0], ["Rb", "6c", 0, 0, 0.3891], ["Np", "9d", 0.5, 0, 0.5], ["O", "18h", 0.1287, 0.8713, 0.1446], ["O", "18h", 0.1319, 0.8681, 0.7397]], "relaxed_in": "r²SCAN", "starting_structure": "a calculated one from the Alexandria database"}, "values": {"r²SCAN_gap_without_the_coupling_eV": 1.23, "r²SCAN_gap_with_the_coupling_eV": 0.81, "valence_top_at": "zone-boundary point k = (0, 0, 1.5)", "conduction_bottom_at": "zone-boundary point k = (0, 0, 1.5)", "valence_spin_splitting_meV": 0, "valence_spin_splitting_coefficient_α_eV_Å": 0, "conduction_spin_splitting_meV": 0, "conduction_spin_splitting_coefficient_α_eV_Å": 0}, "ground_state": {"method": "r²SCAN", "program": "dft", "energy_above_hull_meV_per_atom": 53, "magnetic_order": "none"}, "notes_on_the_results": {"notes": ["Without the coupling, neither edge is a threefold level that lies clear of the other bands, so no split-off energy is given."]}, "run_times": {"this_property": ["r²SCAN+SOC single point with band energies (18 atoms, 3×3×3 k-mesh, with a search for the band edges over many further k-points): 2.5 min on 16 vCPUs (Intel Xeon)."]}}